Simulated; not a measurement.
{"formula": "ZrWMoO8", "space_group": "P3m1", "property": "one free layer's structure and bands, and the energy to peel it off the crystal", "method": {"name": "r²SCAN+rVV10, with HSE06 for the gap that is marked so", "program": "dft", "known_error": "In our tests its exfoliation energies lay within the wide scatter of measurements for three crystals and 35% under the one measurement for a fourth, the gaps of 11 monolayers were on average a fifth narrower than tunnelling spectra give on a substrate (which itself narrows them), and the ionisation energies of three dichalcogenides were within 0.15 eV of the usual values on a substrate, so that with the narrow gaps their affinities came out 0.4 to 0.6 eV too large, while wide-gap BN's ionisation energy was 1.5 eV too small. Those tests were all without HSE06."}, "notes": ["A layer's two faces differ, and the crystal's layers all point one way, so the free layer's energy includes that of the field across it, which the crystal lacks.", "The layer is polar, so its ionisation energies and affinities are for its lower face and then its upper one, by the heights in its structure.", "The layer's other figures leave out spin–orbit coupling.", "The shortest contact between the crystal's layers is O–O.", "The layer was relaxed with about 14 Å of vacuum between its images, keeping its symmetry, and wasn't tested for distortions or unstable vibrations. Its cell is converged to about 0.3% by its stress, with any steps made between relaxations in fixed cells.", "The space group and the ground state are the bulk crystal's, as are the sizes of the errors in the later notes, though their warnings about the method hold for the layer too.", "The remaining notes are on the crystal's structure and ground state.", "In a wide-gap oxide of Ti, V, Nb, Ta, Mo or W, the gap in r²SCAN+rVV10 is typically 0 to 15% below the measured edge of absorption, by our tests."], "caution": "Some of these results are doubtful; see the notes after them.", "structure": {"free_layer": {"layer_group_in_its_standard_setting": "p3m1", "cell": {"a": 5.906, "b": 5.906, "gamma": 120.0}, "columns": ["element", "x", "y", "height_Å"], "atoms": [["Zr", 0.0, 0.0, -0.011], ["W", 0.6667, 0.3333, 1.766], ["Mo", 0.3333, 0.6667, -1.786], ["O", 0.3333, 0.6667, -3.464], ["O", 0.1675, 0.335, -1.193], ["O", 0.1675, 0.8325, -1.193], ["O", 0.665, 0.8325, -1.193], ["O", 0.3335, 0.1668, 1.174], ["O", 0.8332, 0.1668, 1.174], ["O", 0.8332, 0.6665, 1.174], ["O", 0.6667, 0.3333, 3.464]], "relaxed_in": "r²SCAN+rVV10"}, "bulk_crystal": {"cell": {"a": 5.938, "c": 5.476}, "sites": [["Zr", "1a", 0, 0, 0], ["W", "1b", "1/3", "2/3", 0.3131], ["Mo", "1c", "2/3", "1/3", 0.689], ["O", "1b", "1/3", "2/3", 0.6272], ["O", "1c", "2/3", "1/3", 0.3783], ["O", "3d", 0.1671, 0.8329, 0.2132], ["O", "3d", 0.832, 0.168, 0.7893]], "relaxed_in": "r²SCAN+rVV10", "starting_structure": "a calculated one from the Materials Project"}}, "values": {"exfoliation_energy_meV_per_Å2": 31.7, "exfoliation_energy_meV_per_atom": 88, "layer_band_gap_eV": 3.86, "layer_gap_is_direct": null, "layer_least_direct_gap_eV": 3.93, "layer_least_direct_gap_at": "Γ", "layer_band_gap_hse06_eV": 4.89, "layer_band_gap_with_spin_orbit_eV": 3.81, "layer_ionisation_energy_eV": [9.08, 9.36], "layer_electron_affinity_eV": [5.22, 5.51], "layer_step_in_vacuum_level_eV": 0.28, "layer_magnetic_order": "none", "layer_thickness_between_outermost_nuclei_Å": 6.93, "layer_strain_when_freed_percent": -0.5, "layer_spacing_in_the_crystal_Å": 5.48, "shortest_contact_between_layers_Å": 3.1}, "ground_state": {"method": "r²SCAN+rVV10", "program": "dft", "energy_above_hull_meV_per_atom": 58, "magnetic_order": "none"}, "notes_on_the_results": {"notes": ["The layer's gap comes out indirect, with its valence top at M and its conduction bottom at Γ, but by under 0.1 eV, too little for the method to settle.", "In HSE06, by the DFT code, at the same positions and without spin–orbit coupling or a dipole correction, the layer's gap is 4.89 eV, direct or nearly so. The crystal's gap in HSE06 is 4.76 eV.", "In the DFT code's r²SCAN+rVV10, with no dipole correction, the layer's gap is 3.81 eV with spin–orbit coupling and 3.86 eV without.", "The remaining notes are on the crystal's structure and ground state.", "The crystal's relaxation moved far from the starting structure.", "Another structure of this formula, one from the Materials Project in space group R3, lies 19 meV per atom below the crystal."]}, "run_times": {"this_property": ["r²SCAN+rVV10 single point, 5 runs (11 atoms): from 10 s to 20 s (both of those: 80 k-points) on 4 vCPUs (AMD EPYC), summing to 81 s.", "r²SCAN+rVV10 relaxation in a fixed cell, 3 runs (11 atoms, 16 k-points, cell with vacuum): from 27 s to 30 s (both of those: 6 steps) on 4 vCPUs (AMD EPYC), summing to 86 s.", "r²SCAN+rVV10 single point with band energies, 4 runs (11 atoms, 16 k-points, cell with vacuum): from 8 s (bands at 26 k-points) to 13 s (bands at 38 k-points) on 16 vCPUs (AMD EPYC), summing to 44 s.", "HSE06 single point with band energies, 2 runs (11 atoms): 24 s (48 k-points, bands at 1 k-point) and 35 s (16 k-points, bands at 2 k-points, cell with vacuum) on 16 vCPUs (AMD EPYC).", "r²SCAN+rVV10+SOC single point with band energies (11 atoms, 16 k-points, bands at 10 k-points, cell with vacuum): 16 s on 16 vCPUs (AMD EPYC).", "Together these used 43 vCPU-minutes."]}}